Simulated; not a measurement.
{"formula": "BiMg2O4", "space_group": "Fd-3m", "property": "magnetic ground state among collinear orders", "method": {"name": "r²SCAN", "program": "dft", "known_error": "On oxides and halides that come out as metals without a U in our tests, it told rightly whether a magnet has a net moment or is an antiferromagnet in 25 of 44, and gave moments to 32 of 38 that have no magnetic order. Its competing phases and elements may have used one too. Put on one zero, their energies agreed within 0.13 meV per atom in nine of ten, but about one magnetic run in fifty ended in another state."}, "notes": ["The moments are spins alone, and a site's is that within a sphere whose radius is about 0.4 of its atom's shortest bond.", "The values with spin–orbit coupling rest on a further run, with no atom moved and the spins started along c. All the others leave it out.", "Without a U, r²SCAN can turn an insulating oxide or halide with moments into a metal.", "r²SCAN can give a metal moments that are too large, or that the real one lacks, and can choose the wrong order."], "caution": "Some of these results are doubtful; see the notes after them.", "values": {"magnetic_order": "antiferromagnetic", "kind_of_order_is_decided_in_this_method": true, "net_moment_μB_per_formula_unit": 0.0, "site_moments_μB": {"Bi": [0.07, -0.07], "O": [0.16, -0.16]}, "with_spin_orbit": {"sizes_of_spin_moments_μB": {"O": 0.16}}, "without_it_on_the_same_k_points": {"sizes_of_spin_moments_μB": {"O": 0.16}}, "list_of_orders": [{"order": "the ground state's order (spins opposed in 2/3 of the O–O pairs at 2.78 Å and half at 3.13 Å)", "energy_meV_per_magnetic_atom": -6.4}, {"order": "spins opposed in half of the O–O pairs at 2.78 Å and 1/4 at 3.13 Å (0.2 μB on only 3/4 of the O)", "energy_meV_per_magnetic_atom": -3.7}, {"order": "spins opposed in none of the O–O pairs at 2.78 Å and all at 3.13 Å", "energy_meV_per_magnetic_atom": -0.7}, {"order": "parallel spins", "energy_meV_per_magnetic_atom": 0}]}, "structure": {"origin_choice": 2, "cell": {"a": 8.837}, "sites": [["Bi", "8a", 0.125, 0.125, 0.125], ["Mg", "16d", 0.5, 0.5, 0.5], ["O", "32e", 0.2637, 0.2637, 0.2637]], "relaxed_in": "r²SCAN", "starting_structure": "a calculated one from the Open Quantum Materials Database"}, "ground_state": {"method": "r²SCAN", "program": "dft", "energy_above_hull_meV_per_atom": 59}, "notes_on_the_results": {"notes": ["By their coarse meshes of k-points, the list's energies can be several meV off.", "Spins are opposed in 2/3 of the O–O pairs at 2.78 Å and in half at 3.13 Å.", "This is the lowest state found from 19 collinear starts. The list's distances and energies, per O, are from rougher runs with fewer k-points, on the structure relaxed from parallel spins. With the full k-points, and relaxed only where that promised a gain, this state lies 6.8 meV per O below parallel spins. Relaxing this order promised next to no gain, so its structure is the one to which the parallel start relaxed. The list leaves out further states, from +0.9 up.", "By the formula's charges, its Bi has a partly filled s shell, so in the real crystal those ions may split into two valences, and have no moments. In our tests the lowest forms of BaBiO₃, SrBiO₃ and BiO₂ had two Bi sites and no moments."]}}